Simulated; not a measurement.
{"formula": "Ca2NiPtSn4", "space_group": "Amm2", "property": "Bader charges", "method": {"name": "r²SCAN, with Bader's analysis of the density", "program": "our DFT code", "known_error": "In our tests on over 100 crystals, our DFT code's and VASP's mean charges of an element differed by 0.01 e in the median, and by about 0.3 e at most, in perchlorates, where our DFT code's match a calculation with all the electrons."}, "notes": ["Sites are numbered by element in the order of the structure's list, and are given only where an element's atoms differ by 0.05 e or more.", "A Bader charge is not an oxidation state: in a salt it's usually smaller, and in an alloy it also counts how the atoms share the space.", "Our own script averages the atoms' charges, and gives any maximum of the density on a bond between two like atoms of a non-metal or metalloid to those atoms.", "Electrons between the atoms, as in an electride, count as an atom's unless the density has a maximum there.", "The values leave out spin–orbit coupling."], "structure": {"cell": {"a": 7.455, "b": 4.301, "c": 11.209}, "sites": [["Ca", "2a", 0, 0, 0], ["Ca", "2b", 0.5, 0, 0.1295], ["Ni", "2a", 0, 0, 0.27], ["Pt", "2b", 0.5, 0, 0.8566], ["Sn", "4c", 0.1977, 0, 0.7074], ["Sn", "4c", 0.287, 0, 0.414]], "relaxed_in": "r²SCAN", "starting_structure": "a calculated one from the Open Quantum Materials Database"}, "values": {"mean_charges_e": {"Ca": 1.37, "Ni": -0.65, "Pt": -1.5, "Sn": -0.15}, "charges_of_unlike_sites_e": {"Sn1": -0.25, "Sn2": -0.06}, "mean_basin_volumes_Å3": {"Ca": 14.4, "Ni": 17.6, "Pt": 26.5, "Sn": 26.7}}, "ground_state": {"method": "r²SCAN", "program": "our DFT code", "energy_above_hull_meV_per_atom": 19, "magnetic_order": "none"}, "run_times": {"this_property": ["Our DFT code, r²SCAN single point with Bader charges (8 atoms, 540 k-points): 55 s on 4 vCPUs (AMD EPYC)."]}}